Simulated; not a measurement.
{"formula": "Ti3Pd2Al", "space_group": "Cmmm", "property": "electric field gradients and quadrupole couplings", "method": {"name": "r²SCAN", "program": "our DFT code", "known_error": "In our tests on 74 crystals, none a known magnet or with a U, 83 quadrupole couplings lay typically 10% from the measured ones, but small ones can be far off, and in four salts with nearly degenerate d orbitals Fe's Mössbauer splittings were mostly 1.6 to 3 times too large."}, "notes": ["The gradients are for atoms at rest. Vzz is the tensor's principal value of largest size. A coupling is the size of eQVzz/h, for the isotope's tabulated quadrupole moment Q (Stone, IAEA, INDC(NDS)-0833, 2021). A site's number counts its element's sites in the structure's order.", "The gradient at Pd is what is left of large parts that cancel. In our repeats of gradients over 0.3 × 10²¹ V/m² that passed our other checks, our DFT code's and VASP's sizes differed by over a quarter at 3 of 36 sites of Pd and 12 of 55 of Pt.", "The gradients are those of the magnetic state, whose order, uneven filling of the orbitals or slight distortion can give a site a gradient or an asymmetry that the structure's symmetry forbids. Where it makes a site's atoms differ, the largest is given. An NQR line leaves out the hyperfine field of that order, which would split it.", "The remaining notes are on the crystal's structure and ground state.", "r²SCAN can give a metal moments that are too large, or that the real one lacks, and can choose the wrong order."], "caution": "Some of these results are doubtful; see the notes after them.", "values": {"sites": {"Ti1": {"Vzz_1e21_V_per_m2": -1.31, "asymmetry": 0.18, "isotope": "49Ti", "quadrupole_coupling_size_MHz": 7.84, "highest_NQR_line_MHz": 1.68}, "Ti2": {"Vzz_1e21_V_per_m2": 0.63, "asymmetry": 0.83, "isotope": "49Ti", "quadrupole_coupling_size_MHz": 3.75, "highest_NQR_line_MHz": 0.743}, "Pd": {"Vzz_1e21_V_per_m2": -4.65, "asymmetry": 0.43, "isotope": "105Pd", "quadrupole_coupling_size_MHz": 74.3, "highest_NQR_line_MHz": 21.6}, "Al": {"Vzz_1e21_V_per_m2": -1.67, "asymmetry": 0.04, "Vzz_axis": "along c", "isotope": "27Al", "quadrupole_coupling_size_MHz": 5.93, "highest_NQR_line_MHz": 1.78}}}, "structure": {"cell": {"a": 3.903, "b": 11.817, "c": 4.064}, "sites": [["Ti", "2a", 0, 0, 0], ["Ti", "4i", 0, 0.3313, 0], ["Pd", "4j", 0, 0.1625, 0.5], ["Al", "2c", 0.5, 0, 0.5]], "relaxed_in": "r²SCAN", "starting_structure": "a calculated one from the Alexandria database"}, "ground_state": {"method": "r²SCAN", "program": "our DFT code", "energy_above_hull_meV_per_atom": 41, "magnetic_order": "antiferromagnetic"}, "notes_on_the_results": {"notes": ["By Löwdin's projections, Al's p orbital along the axis of Vzz holds 0.95 electrons, and the two across it 0.87 each on average. These counts move charge from anions to cations, so they compare only between sites with like neighbours, and to about 0.03 electron. In our tests an imbalance of under 0.2 electron followed the gradient poorly.", "At Ti1, Ti2 and Pd, a coarser mesh of k-points may change the gradient by up to a quarter, or by 0.04 × 10²¹ V/m² where it is small.", "Where the asymmetry is near 1, Vzz's sign and axis say little."]}, "run_times": {"this_property": ["Our DFT code, r²SCAN single point with electric field gradients, 2 runs (12 atoms, spin-polarised): 28 s (450 k-points) and 31 s (960 k-points) on 16 vCPUs (AMD EPYC).", "Our DFT code, r²SCAN single point (12 atoms, 450 k-points, spin-polarised): 32 s on 16 vCPUs (AMD EPYC).", "Together these used 24 vCPU-minutes."]}}